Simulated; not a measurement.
{"formula": "Sr3Sc4O9", "space_group": "R3", "property": "infrared spectrum", "method": {"name": "r²SCAN, from the harmonic vibrations at Γ and the Born charges", "program": "dft", "known_error": "In our tests of r²SCAN on 200 measured infrared and Raman lines of 41 crystals, half of the frequencies were within 1.6% and nine in ten within 7%, soft ones worst, but no intensity was compared with a measurement."}, "notes": ["By symmetry, the optical modes are 15A + 15E, seen in both Raman and infrared spectra.", "Only a few kinds of bond are examined in naming a mode's motion, so it may also stretch others.", "The lines are at their harmonic, transverse frequencies. Stability away from Γ wasn't calculated. Intensities are areas, averaged over directions and for a mole of the formula as it's written. A relative one has the largest as 100. Brackets give the direction of the field that is absorbed. Only the main shares of the kinetic energy are given.", "The remaining notes are on the crystal's structure and ground state.", "The gap in r²SCAN is typically 20 to 30% too narrow, by our tests."], "values": {"infrared_active_lines": 30, "strongest_line_cm-1": 300, "its_intensity_km_per_mol": 3493, "total_intensity_km_per_mol": 15474, "highest_polar_longitudinal_frequency_cm-1": 732, "lines": [{"frequency_cm-1": 41, "symmetry": "A (∥ c)", "relative_intensity": 9, "raman_active": true, "kinetic_energy": "Sr 78%, O 17%"}, {"frequency_cm-1": 106, "symmetry": "E (⊥ c)", "relative_intensity": 11, "raman_active": true, "kinetic_energy": "O 52%, Sr 37%"}, {"frequency_cm-1": 115, "symmetry": "E (⊥ c)", "relative_intensity": 0, "raman_active": true, "kinetic_energy": "Sr 82%"}, {"frequency_cm-1": 132, "symmetry": "A (∥ c)", "relative_intensity": 0, "raman_active": true, "kinetic_energy": "O 75%, Sr 23%"}, {"frequency_cm-1": 155, "symmetry": "A (∥ c)", "relative_intensity": 0, "raman_active": true, "kinetic_energy": "Sr 91%"}, {"frequency_cm-1": 157, "symmetry": "E (⊥ c)", "relative_intensity": 7, "raman_active": true, "kinetic_energy": "Sr 84%"}, {"frequency_cm-1": 180, "symmetry": "E (⊥ c)", "relative_intensity": 4, "raman_active": true, "kinetic_energy": "O 61%, Sr 22%, Sc 17%"}, {"frequency_cm-1": 184, "symmetry": "A (∥ c)", "relative_intensity": 7, "raman_active": true, "kinetic_energy": "Sr 45%, O 43%"}, {"frequency_cm-1": 204, "symmetry": "E (⊥ c)", "relative_intensity": 8, "raman_active": true, "kinetic_energy": "O 71%, Sr 19%"}, {"frequency_cm-1": 210, "symmetry": "A (∥ c)", "relative_intensity": 0, "raman_active": true, "kinetic_energy": "O 77%, Sc 16%"}, {"frequency_cm-1": 228, "symmetry": "E (⊥ c)", "relative_intensity": 6, "raman_active": true, "kinetic_energy": "Sc 56%, O 38%"}, {"frequency_cm-1": 245, "symmetry": "A (∥ c)", "relative_intensity": 0, "raman_active": true, "kinetic_energy": "Sc 76%, O 21%"}, {"frequency_cm-1": 264, "symmetry": "A (∥ c)", "relative_intensity": 0, "raman_active": true, "kinetic_energy": "O 94%"}, {"frequency_cm-1": 300, "symmetry": "A (∥ c)", "relative_intensity": 100, "raman_active": true, "kinetic_energy": "Sc 54%, O 44%", "motion": "stretches Sc–O"}, {"frequency_cm-1": 301, "symmetry": "E (⊥ c)", "relative_intensity": 33, "raman_active": true, "kinetic_energy": "O 65%, Sc 33%"}, {"frequency_cm-1": 317, "symmetry": "E (⊥ c)", "relative_intensity": 14, "raman_active": true, "kinetic_energy": "Sc 71%, O 25%"}, {"frequency_cm-1": 346, "symmetry": "E (⊥ c)", "relative_intensity": 66, "raman_active": true, "kinetic_energy": "O 59%, Sc 41%"}, {"frequency_cm-1": 354, "symmetry": "A (∥ c)", "relative_intensity": 13, "raman_active": true, "kinetic_energy": "Sc 55%, O 44%"}, {"frequency_cm-1": 367, "symmetry": "A (∥ c)", "relative_intensity": 0, "raman_active": true, "kinetic_energy": "Sc 71%, O 26%"}, {"frequency_cm-1": 368, "symmetry": "E (⊥ c)", "relative_intensity": 21, "raman_active": true, "kinetic_energy": "O 84%, Sc 16%", "motion": "stretches Sc–O"}, {"frequency_cm-1": 389, "symmetry": "E (⊥ c)", "relative_intensity": 9, "raman_active": true, "kinetic_energy": "Sc 69%, O 30%"}, {"frequency_cm-1": 396, "symmetry": "E (⊥ c)", "relative_intensity": 4, "raman_active": true, "kinetic_energy": "O 88%"}, {"frequency_cm-1": 461, "symmetry": "A (∥ c)", "relative_intensity": 0, "raman_active": true, "kinetic_energy": "O 82%, Sc 17%"}, {"frequency_cm-1": 474, "symmetry": "E (⊥ c)", "relative_intensity": 76, "raman_active": true, "kinetic_energy": "O 91%", "motion": "stretches Sc–O"}, {"frequency_cm-1": 499, "symmetry": "A (∥ c)", "relative_intensity": 1, "raman_active": true, "kinetic_energy": "O 69%, Sc 30%"}, {"frequency_cm-1": 511, "symmetry": "E (⊥ c)", "relative_intensity": 18, "raman_active": true, "kinetic_energy": "O 96%", "motion": "stretches Sc–O"}, {"frequency_cm-1": 521, "symmetry": "E (⊥ c)", "relative_intensity": 6, "raman_active": true, "kinetic_energy": "O 95%", "motion": "stretches Sc–O"}, {"frequency_cm-1": 599, "symmetry": "A (∥ c)", "relative_intensity": 27, "raman_active": true, "kinetic_energy": "O 97%", "motion": "stretches Sc–O"}, {"frequency_cm-1": 673, "symmetry": "A (∥ c)", "relative_intensity": 0, "raman_active": true, "kinetic_energy": "O 92%", "motion": "stretches Sc–O"}, {"frequency_cm-1": 732, "symmetry": "A (∥ c)", "relative_intensity": 0, "raman_active": true, "kinetic_energy": "O 92%", "motion": "stretches Sc–O"}]}, "structure": {"cell": {"a": 5.671, "c": 23.6}, "sites": [["Sr", "3a", 0, 0, 0], ["Sr", "3a", 0, 0, 0.1686], ["Sr", "3a", 0, 0, 0.5774], ["Sc", "3a", 0, 0, 0.3029], ["Sc", "3a", 0, 0, 0.4276], ["Sc", "3a", 0, 0, 0.7415], ["Sc", "3a", 0, 0, 0.8669], ["O", "9b", 0.0127, 0.5733, 0.0294], ["O", "9b", 0.1068, 0.3347, 0.9182], ["O", "9b", 0.1151, 0.7735, 0.4763]], "relaxed_in": "r²SCAN", "starting_structure": "a calculated one from the Alexandria database"}, "ground_state": {"method": "r²SCAN", "program": "dft", "energy_above_hull_meV_per_atom": 39, "magnetic_order": "none"}, "notes_on_the_results": {"notes": ["The Born charges, as means over directions and each element's atoms, are 2.51 for Sr, 3.73 for Sc and −2.49 for O. A line's dipole needn't follow from the mean Born charges, since their principal values run from 3.23 to 4.69 for Sc and from −3.67 to −1.67 for O."]}, "run_times": {"this_property": ["r²SCAN DFPT Γ-point phonons, permittivity and Born charges with their ground state (16 atoms, 49 k-points, further k-points of its own for the field's response): 30 s on 16 vCPUs (AMD EPYC)."]}}